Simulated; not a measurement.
{"subject": "Segregation of Ru in place of Sc to the coincidence interface of Al3Sc(111) with Ru(0001)", "series": ["Guests in place of Sc at the coincidence interface of Al3Sc(111) with Ru(0001), in which the guest changes", "Ru in place of Sc at the interfaces of Al3Sc (L12), in which the other material or the faces that meet changes"], "method": "Plane-wave PAW r²SCAN, at a cutoff of 450 eV, with no spin–orbit coupling, zero-point energy or entropy. The periodic cell has 124 sites and one guest for every 0.87 nm² of the interface, 10.0 Å from its images. Its size is fixed, and its second interface, whose atoms are held, is 14.1 Å away across the Al3Sc. The learned potential PET-MAD proposed forms at the interface from 36 starts. r²SCAN relaxed 4 of those forms, mostly the likeliest to be lowest. The perfect crystal, in a cell of 108 sites, was searched likewise. Throughout, the perfect crystal included, the guest replaces one Sc atom. It may prefer another sort of site, which isn't compared here. A guest beside a vacancy wasn't tried, and a large one may lie lower there. Nor was it tried on the sites of the Ru or inside that, where it may lie lower. Relaxations ran to 0.015 eV/Å, looser than the program's default, on 4 k-points with a Gaussian smearing of 0.25 eV. Each energy is a single point on 27 k-points, at a smearing of 0.15 eV, with a search for lower electronic states, extrapolated to no smearing. In those the program solves a few k-points and interpolates to the rest, which isn't its default, and the search's trials take a coarser mesh. The other cells' meshes are about as dense. The other methods are such single points on r²SCAN's lowest structures, scaled to their own volume of Al3Sc: PBEsol (360 eV, lengths × 0.9961) and RPBE (360 eV, lengths × 1.0128). Neighbours are an element's atoms up to 1.25 times as far as its nearest. A segregation energy is a form's energy less that of the guest's lowest form in the perfect crystal, so a negative one means that the interface binds it. Whether the guest would dissolve or precipitate isn't tested.", "known_errors": "In our tests on 6 cases at interfaces, twice the area moved the lowest segregation energy by 0.04 eV on average (8% of the mean size, and at most 0.11 eV), and the change in the work of separation by 0.07 eV on average (8% of the mean size, and at most 0.18 eV). Harder searches on other potentials found a form over 0.05 eV lower, in the bulk or at the interface, in none of 20 random cases, and on the faces in 4 of 20. None of those tests had a compound wire or SiO2. ", "lab_check": "Too few measurements could be compared to pass or fail our segregation energies at interfaces. Against the only one, a loosely measured enthalpy at Al's interface with Al₂O₃, r²SCAN bound the guest too weakly, by 57% of the measured size.", "clean_interface": {"method": "r²SCAN", "surface_cells_of_wire_and_partner": [3, 13], "angle_between_their_shortest_lattice_vectors_deg": 16.1, "wire_strain_percent": 0, "partner_principal_strains_percent": [2.7, 2.7], "wire_thickness_A": 14.1, "partner_thickness_A": 8.5, "wire_atoms_in_a_full_layer": 12, "wire_atoms_added_at_the_interface": 0, "wires_outer_layers": [{"atoms": 12, "spacing_from_the_partners_first_layer_A": 2.17}], "pairs_across_the_interface": {"Al-Ru": {"shortest_A": 2.42, "within_3.2_A": {"pairs_per_nm2": 31.1, "mean_A": 2.71}}, "Sc-Ru": {"shortest_A": 2.45, "within_3.79_A": {"pairs_per_nm2": 15.0, "mean_A": 3.11}}}, "work_of_separation_J_m2": 3.97, "work_of_parting_one_layer_within_the_wire_J_m2": 2.54, "found_by": "learned potentials' searches over translations and the number of the wire's formula units, with the lowest forms relaxed in r²SCAN. The orientation and termination were chosen, and the interface was kept sharp."}, "in_the_perfect_crystal": [{"form": "in place of Sc", "r²SCAN": {"site_without_the_guest": {"neighbours": "12 Al at a mean 2.89 Å", "Voronoi_volume_A3": 17.1}, "guest_off_that_site_A": 0.52, "guest_to_neighbours_A": {"Al": [2.5, 2.5, 2.54, 2.75, 2.76, 2.81, 2.83, 2.87, 2.88]}, "guest_Voronoi_volume_A3": 15.7, "largest_move_of_the_host_A": 0.13, "guest_Bader_charge_e": -2.85}}], "at_the_interface": [{"form": "in place of Sc, 1.2 Å from the plane", "such_places_per_nm2": 1.15, "r²SCAN": {"site_without_the_guest": {"neighbours": "3 Ru at a mean 2.78 Å and 9 Al at a mean 2.88 Å", "Voronoi_volume_A3": 16.6}, "guest_to_neighbours_A": {"Al": [2.57, 2.57, 2.57, 2.72, 2.72, 2.73, 2.87, 2.89, 2.89], "Ru": [2.97, 2.98, 2.98]}, "guest_Voronoi_volume_A3": 15.0, "largest_move_of_the_host_A": 0.24, "guest_Bader_charge_e": -2.72, "segregation_energy_eV": -1.37}}, {"form": "in place of Sc, 1.8 Å from the plane", "such_places_per_nm2": 1.15, "r²SCAN": {"site_without_the_guest": {"neighbours": "1 Ru at a mean 2.45 Å and 9 Al at a mean 2.91 Å", "Voronoi_volume_A3": 17.4}, "guest_off_that_site_A": 0.64, "guest_to_neighbours_A": {"Al": [2.44, 2.44, 2.44, 2.75, 2.75, 2.75, 2.83, 2.83, 2.83], "Ru": [2.79]}, "guest_Voronoi_volume_A3": 14.4, "largest_move_of_the_host_A": 0.32, "guest_Bader_charge_e": -3.39, "segregation_energy_eV": -1.23}}, {"form": "in place of Sc, 1.2 Å from the plane (the tightest site)", "such_places_per_nm2": 1.15, "r²SCAN": {"site_without_the_guest": {"neighbours": "3 Ru at a mean 2.77 Å and 9 Al at a mean 2.87 Å", "Voronoi_volume_A3": 16.4}, "guest_off_that_site_A": 0.33, "guest_to_neighbours_A": {"Al": [2.55, 2.56, 2.56, 2.73, 2.73, 2.74, 2.82, 2.83, 2.83], "Ru": [3.01, 3.01, 3.01]}, "guest_Voronoi_volume_A3": 14.9, "largest_move_of_the_host_A": 0.21, "guest_Bader_charge_e": -2.82, "segregation_energy_eV": -1.16}}, {"form": "in place of Sc, 3.1 Å from the plane (the roomiest site)", "such_places_per_nm2": 3.46, "r²SCAN": {"site_without_the_guest": {"neighbours": "12 Al at a mean 2.91 Å", "Voronoi_volume_A3": 17.5}, "guest_off_that_site_A": 0.64, "guest_to_neighbours_A": {"Al": [2.51, 2.51, 2.54, 2.62, 2.76, 2.77, 2.81, 2.95, 2.98]}, "guest_Voronoi_volume_A3": 15.9, "largest_move_of_the_host_A": 0.18, "guest_Bader_charge_e": -3.08, "segregation_energy_eV": -0.34}}], "lowest_form": {"segregation_energy_eV": {"r²SCAN": -1.37, "PBEsol": -1.28, "RPBE": -1.13}, "agreement": "The methods agree on the sign. In r²SCAN, PBEsol and RPBE the interface binds the guest. They span 0.24 eV, or 18% of the largest."}, "cohesion": {"method": "The cell is parted between its two materials by 13 Å of vacuum, with a dipole correction, and relaxed. The change in the work of separation is the guest's energy on the faces less that in its lowest form at the interface (Rice and Wang's measure), so a positive one strengthens it and a negative one embrittles it. This is ideal brittle parting, with no plasticity, and it matters only as far as the guest gathers there. r²SCAN relaxed 4 of the potential's forms on the faces. The two materials stay joined at the cell's second interface.", "lab_check": "This sort missed its lab check, of the sign of a guest's effect on adhesion. With the guest in the lowest form that counted on either face, r²SCAN (in some cases r²SCAN+rVV10) had the right sign in 12 of 13 cases where it lowers a measured adhesion, and in 6 of 11 where it raises one (3 of 11 before we found values on oxides' faces unsound, and stopped counting them). With the guest kept on the wire's face those were 9 of 13 and 9 of 11. Most of the measurements are loose, and a bare face can be far more reactive than a real one.", "doubts": ["Some of these results are doubtful; see the notes after them."], "with_the_guest_on_the_face_of_the_wire": {"form": "in place of Sc, 0.6 Å beneath the outermost plane of the face of Al3Sc, though open to the vacuum", "r²SCAN": {"site_without_the_guest": {"neighbours": "9 Al at a mean 2.88 Å"}, "guest_off_that_site_A": 0.45, "guest_to_neighbours_A": {"Al": [2.53, 2.53, 2.53, 2.86, 2.86, 2.86, 2.87, 2.87, 2.87]}, "largest_move_of_the_host_A": 0.12, "guest_Bader_charge_e": -2.63, "change_in_work_function_eV": -0.05, "segregation_energy_eV": -1.26}, "change_in_work_of_separation_eV_per_guest": {"r²SCAN": 0.11, "PBEsol": 0.08, "RPBE": 0.18}, "at_this_coverage": {"r²SCAN": {"J_m2": 0.02, "percent_of_the_clean_work": 0.5}}, "agreement": "The methods agree on the sign. In r²SCAN, PBEsol and RPBE it raises the work of separation of the interface. They span 0.10 eV, or 56% of the largest."}, "with_the_guest_on_the_face_of_the_other_material": {"form": "1.6 Å beyond the outermost plane of the face of Ru, with one Sc site left empty on the other face", "r²SCAN": {"site_without_the_guest": {"neighbours": "9 Al at a mean 2.88 Å"}, "guest_to_neighbours_A": {"Ru": [2.36, 2.36, 2.36]}, "largest_move_of_the_host_A": 0.22, "guest_Bader_charge_e": -0.07, "change_in_work_function_eV": -0.34, "segregation_energy_eV": 2.25}, "change_in_work_of_separation_eV_per_guest": {"r²SCAN": 3.62, "PBEsol": 3.55, "RPBE": 3.29}, "at_this_coverage": {"r²SCAN": {"J_m2": 0.67, "percent_of_the_clean_work": 16.8}}, "agreement": "The methods agree on the sign. In r²SCAN, PBEsol and RPBE it raises the work of this parting, which isn't the easiest. They span 0.33 eV, or 9% of the largest."}, "notes_on_the_results": {"doubts": ["The clean Al3Sc parts more easily within itself, so this isn't where the joint would break, and its own atoms may also gain by staying on the other face."]}}, "structure": {"about": "The lowest form at the interface, relaxed in r²SCAN, in Å, from the guest outwards. The interface is normal to z.", "cell": [[8.669, 5.005, 0.0], [-8.669, 5.005, 0.0], [0.0, 0.0, 22.54]], "atoms": "Ru 0.00 0.00 0.00; Al -1.45 -0.82 -1.95; Al 1.44 -0.85 -1.96; Al 0.01 1.67 -1.95; Al 2.67 -0.15 0.48; Al -1.47 -2.24 0.48; Al -1.20 2.41 0.47; Al -2.82 0.05 0.52; Al 1.44 2.44 0.52; Al 1.39 -2.48 0.52; Ru 0.38 1.45 2.56; Ru -1.45 -0.41 2.56; Ru 1.08 -1.07 2.56; Sc -0.02 -3.32 -1.98; Sc 2.89 1.65 -1.98; Sc -2.87 1.68 -1.99; Ru -2.31 2.34 2.63; Ru 3.21 0.82 2.64; Ru -0.88 -3.20 2.63; Al 0.00 -1.67 -4.33; Al 1.45 0.83 -4.33; Al -1.45 0.84 -4.34; Al 4.08 2.39 0.48; Al -4.11 2.35 0.47; Al 0.03 -4.73 0.48; Al -2.91 -3.31 -1.93; Al 4.32 -0.86 -1.93; Al -1.41 4.18 -1.93; Al 1.41 4.17 -1.95; Al 2.90 -3.31 -1.95; Al -4.32 -0.86 -1.95; Ru -0.27 4.10 2.56; Ru 3.70 -1.83 2.57; Ru -3.42 -2.31 2.57; Ru -1.13 1.15 4.67; Ru 1.58 0.39 4.66; Ru -0.44 -1.58 4.66; Ru -4.25 0.44 2.58; Ru 2.53 3.45 2.58; Ru 1.74 -3.92 2.58; Sc 0.00 3.33 -4.32; Sc -2.89 -1.66 -4.32; Sc 2.89 -1.67 -4.32; Ru 0.93 3.05 4.66; Ru -3.11 -0.74 4.67; Ru 2.19 -2.34 4.66; Sc -5.77 0.01 0.35; Sc 5.78 0.01 0.41; Al 4.34 0.83 -4.33; Al 2.89 3.33 -4.34; Al -4.33 0.84 -4.34; Al 1.44 -4.17 -4.34; Ru -1.75 3.80 4.75; Ru 4.19 -0.40 4.75; Ru -2.42 -3.44 4.75; Ru -3.84 1.94 4.70; Ru 3.61 2.34 4.69; Ru 0.24 -4.31 4.69; Ru 5.79 -0.01 2.83; Sc 0.00 0.00 -6.70; Ru 0.48 1.52 6.72; Ru -1.56 -0.36 6.72; Ru 1.09 -1.18 6.72; Al -1.45 2.50 -6.69; Al -1.44 -2.51 -6.69; Al 2.89 0.01 -6.69; Al -2.89 0.00 -6.70; Al 1.44 2.50 -6.71; Al 1.45 -2.51 -6.71; Al 5.78 -1.67 -4.33; Ru -5.78 -0.01 4.70; Ru -2.24 2.30 6.77; Ru 3.12 0.78 6.77; Ru -0.87 -3.11 6.77; Ru -0.16 4.18 6.78; Ru -3.54 -2.25 6.78; Ru 3.71 -1.96 6.78; Ru -4.23 0.40 6.77; Ru 2.48 3.46 6.78; Ru 1.77 -3.88 6.78; Al -4.33 2.50 -6.70; Al 4.33 2.50 -6.70; Al 7.22 0.83 -4.33; Sc 5.78 0.00 -6.71; Sc -5.78 0.00 -6.72; Ru 5.78 -0.01 6.77; Ru -1.05 1.24 8.79; Ru 1.61 0.28 8.79; Ru -0.55 -1.55 8.79; Al -0.02 1.65 -9.06; Al -1.42 -0.85 -9.06; Al 1.45 -0.82 -9.06; Ru 1.01 2.95 8.88; Ru -3.06 -0.62 8.88; Ru 2.07 -2.36 8.88; Sc -2.91 1.66 -9.08; Sc 2.90 1.68 -9.08; Sc 0.02 -3.36 -9.08; Ru -1.76 3.87 8.85; Ru -2.47 -3.47 8.85; Ru 4.24 -0.42 8.85; Ru -3.79 1.98 8.84; Ru 3.63 2.28 8.84; Ru 0.18 -4.29 8.84; Al 4.35 -0.82 -9.07; Al -4.34 -0.84 -9.10; Ru -5.77 -0.01 8.92; Al 5.79 1.64 -9.07; Al -5.77 1.66 -9.10; Al -8.67 0.00 -6.70; Al -1.52 0.68 11.09; Al 1.36 0.97 11.09; Al 0.17 -1.67 11.09; Al 7.21 -0.83 -9.07; Sc -0.12 3.33 11.15; Sc -2.83 -1.79 11.15; Sc 2.96 -1.57 11.15; Al -7.22 -0.83 -9.10; Al -4.31 0.72 10.96; Al 2.79 3.36 10.96; Al 1.53 -4.11 10.96; Al -2.95 3.27 10.95; Al 4.33 0.91 10.95; Al -1.36 -4.21 10.95"}, "run_times": ["relaxations with the learned potential PET-MAD, which propose the guest's sites, 3 runs (108 to 124 atoms): 72 to 149 s each on 16 vCPUs (AMD EPYC, Intel Xeon).", "r²SCAN relaxation, 14 runs (108 to 124 atoms): 72 to 609 s each on 8 vCPUs (AMD EPYC, AMD EPYC 9755, Intel Xeon, Intel Xeon 6975P-C).", "r²SCAN single point, with a search for lower electronic states, in the DFT code, 2 runs (108 atoms): 221 to 295 s each on 8 vCPUs (AMD EPYC).", "PBEsol stresses of the perfect crystal, for its lattice, in the DFT code (4 atoms): 5 s on 16 vCPUs (AMD EPYC).", "PBEsol single point, with a search for lower electronic states, in the DFT code, 2 runs (108 atoms): 75 to 80 s each on 8 vCPUs (AMD EPYC, Intel Xeon).", "RPBE stresses of the perfect crystal, for its lattice, in the DFT code (4 atoms): 5 s on 16 vCPUs (AMD EPYC).", "RPBE single point, with a search for lower electronic states, in the DFT code, 2 runs (108 atoms): 100 to 262 s each on 8 vCPUs (AMD EPYC, Intel Xeon).", "r²SCAN single point, with a search for lower electronic states, in the DFT code, 6 runs (124 atoms): 369 to 934 s each on 16 vCPUs (AMD EPYC, Intel Xeon).", "r²SCAN single point, with a search for lower electronic states, in the DFT code (124 atoms): 34 s on one H100.", "PBEsol single point, with a search for lower electronic states, in the DFT code, 3 runs (124 atoms): 16 to 21 s each on one H100.", "PBEsol single point, with a search for lower electronic states, in the DFT code (124 atoms): 132 s on 16 vCPUs (AMD EPYC).", "RPBE single point, with a search for lower electronic states, in the DFT code, 3 runs (124 atoms): 18 to 29 s each on one H100.", "RPBE single point, with a search for lower electronic states, in the DFT code (124 atoms): 222 s on 16 vCPUs (AMD EPYC).", "r²SCAN single point, with a search for lower electronic states, in the DFT code (124 atoms): 45 s on one H200.", "PBEsol single point, with a search for lower electronic states, in the DFT code (124 atoms): 22 s on one H200.", "RPBE single point, with a search for lower electronic states, in the DFT code (124 atoms): 21 s on one H200."]}